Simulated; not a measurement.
{"formula": "LiSr2(CN2)I3", "space_group": "Fd-3m", "property": "band gap", "method": {"name": "HSE06, without phonons or spin–orbit coupling, but for the values that name the coupling", "program": "dft"}, "notes": ["The change that spin–orbit coupling makes to the gap is from HSE06 made self-consistent with it.", "HSE06's band edges weren't searched for again with the coupling, so its gap with that may really be narrower."], "caution": "The crystal's structure or ground state is in some doubt; see the notes after the results.", "values": {"band_gap_eV": 5.27, "gap_type": "indirect, but nearly direct", "valence_top_at": "X", "conduction_bottom_at": "Γ", "least_direct_gap_eV": 5.3, "least_direct_gap_at": "Γ", "band_gap_with_spin_orbit_eV": 4.99, "gap_type_with_spin_orbit": "direct, or nearly so", "least_direct_gap_with_spin_orbit_eV": 4.99}, "structure": {"origin_choice": 2, "cell": {"a": 15.328}, "sites": [["Li", "16c", 0, 0, 0], ["Sr", "32e", 0.283, 0.283, 0.283], ["C", "16d", 0.5, 0.5, 0.5], ["N", "32e", 0.4536, 0.4536, 0.4536], ["I", "48f", 0.3235, 0.125, 0.125]], "relaxed_in": "r²SCAN", "starting_structure": "a measured one from the Crystallography Open Database"}, "ground_state": {"method": "r²SCAN", "program": "dft", "energy_above_hull_meV_per_atom": 0, "band_gap_eV": 4.7, "band_gap_with_spin_orbit_eV": 4.48, "magnetic_order": "none"}, "notes_on_the_results": {"notes": ["The remaining notes are on the crystal's structure and ground state.", "The ground state's band edges weren't searched for again with spin–orbit coupling, so its gap with that may be too wide."], "on_the_method": {"known_error": "In our tests on ten ionic halides to which it gave 4 to 6 eV, HSE06 was 1.1 to 2.6 eV narrower than the measured band gap."}}, "run_times": {"this_property": ["HSE06 single point with band energies (36 atoms, 2×2×2 k-mesh, bands at 1 k-point): 27 s on 16 vCPUs (AMD EPYC).", "HSE06 single point (36 atoms, 2×2×2 k-mesh): 19 s on 16 vCPUs (AMD EPYC).", "HSE06+SOC single point (36 atoms, 2×2×2 k-mesh): 88 s on 32 vCPUs (AMD EPYC).", "Together these used 59 vCPU-minutes."]}}